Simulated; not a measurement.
{"formula": "YSc3Ga2", "space_group": "Immm", "property": "electric field gradients and quadrupole couplings", "method": {"name": "r²SCAN", "program": "dft", "known_error": "In our tests on 74 crystals, none a known magnet or with a U, 83 quadrupole couplings lay typically 10% from the measured ones, but small ones can be far off, and in four salts with nearly degenerate d orbitals Fe's Mössbauer splittings were mostly 1.6 to 3 times too large."}, "notes": ["The gradients are for atoms at rest. Vzz is the tensor's principal value of largest size. A coupling is the size of eQVzz/h, for the isotope's tabulated quadrupole moment Q (Stone, IAEA, INDC(NDS)-0833, 2021). A site's number counts its element's sites in the structure's order.", "The gradients are those of the magnetic state, whose order, uneven filling of the orbitals or slight distortion can give a site a gradient or an asymmetry that the structure's symmetry forbids. Where it makes a site's atoms differ, the largest is given. An NQR line leaves out the hyperfine field of that order, which would split it."], "caution": "Some of these results are doubtful; see the notes after them.", "structure": {"cell": {"a": 4.31, "b": 8.952, "c": 14.275}, "sites": [["Y", "4i", 0, 0, 0.1262], ["Sc", "4g", 0, 0.3321, 0], ["Sc", "8l", 0, 0.1944, 0.3274], ["Ga", "4h", 0, 0.356, 0.5], ["Ga", "4j", 0.5, 0, 0.2887]], "relaxed_in": "r²SCAN", "starting_structure": "a calculated one from the Alexandria database"}, "values": {"sites": {"Y": {"Vzz_1e21_V_per_m2": -2.35, "asymmetry": 0.64}, "Sc1": {"Vzz_1e21_V_per_m2": -1.43, "asymmetry": 0.98, "isotope": "45Sc", "quadrupole_coupling_size_MHz": 7.58, "highest_NQR_line_MHz": 1.46}, "Sc2": {"Vzz_1e21_V_per_m2": -3.62, "asymmetry": 0.8, "isotope": "45Sc", "quadrupole_coupling_size_MHz": 19.3, "highest_NQR_line_MHz": 3.84}, "Ga1": {"Vzz_1e21_V_per_m2": 3.45, "asymmetry": 0.12, "Vzz_axis": "along b (towards a neighbouring Ga)", "isotope": "69Ga", "quadrupole_coupling_size_MHz": 14.3, "highest_NQR_line_MHz": 7.16}, "Ga2": {"Vzz_1e21_V_per_m2": -6.28, "asymmetry": 0.45, "Vzz_axis": "along a", "isotope": "69Ga", "quadrupole_coupling_size_MHz": 26.0, "highest_NQR_line_MHz": 13.4}}}, "ground_state": {"method": "r²SCAN", "program": "dft", "energy_above_hull_meV_per_atom": 93, "magnetic_order": "ferromagnetic"}, "notes_on_the_results": {"notes": ["By Löwdin's projections, Ga1's p orbital along the axis of Vzz holds 0.90 electrons, and the two across it 1.00 each on average; Ga2's p orbital along the axis of Vzz holds 1.04 electrons, and the two across it 1.00 each on average. These counts move charge from anions to cations, so they compare only between sites with like neighbours, and to about 0.03 electron. In our tests an imbalance of under 0.2 electron followed the gradient poorly.", "At Y, Sc1 and Sc2, a coarser mesh of k-points may change the gradient by up to a quarter, or by 0.04 × 10²¹ V/m² where it is small.", "Where the asymmetry is near 1, Vzz's sign and axis say little.", "The remaining notes are on the crystal's structure and ground state.", "Another structure of this formula, one from Alexandria in space group Pmc2_1, lies 63 meV per atom below the crystal.", "DFT often gives a metal weak moments that the real one lacks, so this one's may not be real."]}, "run_times": {"this_property": ["r²SCAN single point with electric field gradients, 2 runs (12 atoms, spin-polarised): 65 s (400 k-points) and 1.7 min (675 k-points) on 16 vCPUs (Intel Xeon).", "r²SCAN single point (12 atoms, 400 k-points, spin-polarised): 80 s on 16 vCPUs (Intel Xeon).", "Together these used 66 vCPU-minutes."]}}